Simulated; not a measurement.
{"formula": "LiWF6", "space_group": "P-1", "property": "effective masses", "method": {"name": "r²SCAN+U without spin–orbit coupling or phonons, as the bare bands' conductivity masses, averaged over each edge's carriers at 300 K", "program": "The DFT code and BoltzTraP2 26.3.1"}, "notes": ["A carrier's mass is the harmonic mean over directions.", "The distance to the next band is the least at one k-point, among the states within 0.1 eV of the edge.", "A density-of-states mass is that of one band with both spins which would hold as many carriers.", "Spin–orbit coupling on its heavy atoms can change the masses markedly.", "The moments are held in their order, which a real crystal may have lost at 300 K. Another order, even of nearly the same energy, can halve or double a heavy mass.", "These masses can depend strongly on the U, and with the same U two codes differed by a quarter in one of our tests. Real carriers in such a crystal may hop as small polarons, which are left out.", "Coordinates of k are in the reciprocal axes of the conventional cell.", "The remaining notes are on the crystal's structure and ground state.", "The gap in r²SCAN+U may be too narrow, but a U on Mo or W can also open a gap in a crystal that is really a metal.", "The magnetic orders were compared without spin–orbit coupling, which is strong on W, and can change which is lowest.", "r²SCAN+U can choose the wrong magnetic order, or give one to a crystal that really has none.", "A U can give moments to a compound with one d electron that really has none, as it does the metal SrVO₃, and VO₂, whose ions really pair."], "caution": "Some of these results are doubtful; see the notes after them.", "values": {"electron_mass_mₑ": 20, "electron_masses_by_direction_mₑ": {"at 16° from [11−1]": 14, "at 18° from [1−1−1]": 18, "at 14° from [1−11]": 40}, "electron_density_of_states_mass_mₑ": 14, "effective_density_of_conduction_states_at_300_K_per_cm3": 1.3e+21, "conduction_bottom_at": "zone-boundary point k = (0, 0.5, 0)", "distance_to_the_next_conduction_band_of_its_spin_eV": 0.01, "distance_to_the_conduction_bottom_of_the_other_spin_eV": 0.47, "hole_mass_mₑ": 15, "hole_masses_by_direction_mₑ": {"at 24° from [1−11]": 9.7, "at 13° from [10−1]": 14, "at 12° from [011]": 35}, "hole_density_of_states_mass_mₑ": 7.9, "effective_density_of_valence_states_at_300_K_per_cm3": 5.6e+20, "valence_top_at": "zone-boundary point k = (0, 0, 0.5)", "distance_to_the_next_valence_band_of_its_spin_eV": "over 3", "distance_to_the_valence_top_of_the_other_spin_eV": "over 3"}, "structure": {"cell": {"a": 5.081, "b": 5.014, "c": 5.333, "alpha": 64.19, "beta": 63.65, "gamma": 61.81}, "sites": [["Li", "1a", 0, 0, 0], ["W", "1h", 0.5, 0.5, 0.5], ["F", "2i", 0.1359, 0.7393, 0.7392], ["F", "2i", 0.2573, 0.6359, 0.2506], ["F", "2i", 0.3676, 0.1493, 0.7439]], "relaxed_in": "r²SCAN+U (U = 3 eV on W)", "starting_structure": "a calculated one from the Alexandria database"}, "ground_state": {"method": "r²SCAN+U", "program": "dft", "energy_above_hull_meV_per_atom": 0, "magnetic_order": "ferromagnetic", "kind_of_order_is_decided_in_this_method": false}, "notes_on_the_results": {"notes": ["Holes, whose edge lies at the zone-boundary point k = (0, 0, 0.5): 9.70 mₑ at 24° from [1−11], 13.5 at 13° from [10−1] and 34.7 at 12° from [011], with a harmonic mean of 14.6. Their density-of-states mass, that of one band with both spins which would hold as many carriers as all their valleys do, is 7.92 mₑ. At the edge's own wavevector, the next band of its spin lies 4.03 eV lower. Among the states within 0.1 eV of the edge, that vertical distance falls to about 3.80 eV. The other spin's edge lies about 3.81 eV lower.", "HSE06 puts the conduction bottom at zone-boundary point k = (0.5, 0.5, 0.5), so the electrons' masses may differ from these.", "The remaining notes are on the crystal's structure and ground state.", "The magnetic order is undecided, since the lowest states are too close to rank with confidence.", "The gap depends on the order: in r²SCAN+U and on the same k-points, another state, with opposed spins and no net moment, has a gap that is 0.08 eV wider."], "on_the_method": {"known_error": "We have no test on magnets or on bands as narrow as its electrons' and holes', whose masses depend strongly on the functional and the U, and whose real carriers often hop as small polarons."}}, "run_times": {"this_property": ["r²SCAN+U single point with band energies, 4 runs (8 atoms, 384 k-points, spin-polarised): from 7 s (bands at 260 k-points) to 25 s (bands at 320 k-points) on 16 vCPUs, summing to 72 s.", "BoltzTraP2, band interpolation and Boltzmann transport (8 atoms, 4 bands, 534 irreducible k-points): 5 s on 4 vCPUs (AMD EPYC).", "Together these used 20 vCPU-minutes."]}}